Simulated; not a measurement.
{"material": "amorphous Fe₅₉P₂₁Si₂₀", "family": "amorphous magnets", "design": {"base": "Fe", "second": "P", "second_percent": 21, "third": "Si", "third_percent": 20, "fourth": null, "fourth_percent": 0}, "nominal_atomic_percent": {"Fe": 59.0, "P": 21.0, "Si": 20.0}, "method": "One cell of this glass, which learned potentials quenched from the melt and DFT then relaxed. One cell's values scatter about the glass's. So fast a quench leaves more disorder than a real glass has, and the composition may really crystallise or unmix. VASP then calculated the cells in r²SCAN at one k-point, with collinear spin from a ferromagnetic start. A cell counts as relaxed if no force is over 0.15 eV/Å. For the moduli, our DFT code relaxed the atoms of this cell further, to a tolerance of 0.01 eV/Å, in r²SCAN at one k-point, at VASP's volume and with spin treated as in VASP. No atom moved by more than 0.04 Å. Our DFT code then relaxed the atoms again under each of six strains, at ±1%. A cell gives no moduli if an atom then moves by over 0.15 Å. One k-point is coarse for a metal, so a finer mesh could move the moduli either way. The moduli are Voigt's averages, an upper bound. Neighbours are counted within the mean of their solid-angle shells (but within 0.4 Å of the sum of their covalent radii for a pair of B or P with B, Si, P or Ge), and their means are over the atoms. The mean bond length averages each kind of bond's median. The formation energy is from the elements' crystals and molecules, whose runs had their own cutoff and k-meshes, with no correction.", "check_against_measurements": {"summary": "Against 43 measurements on amorphous films, ribbons and bulk glasses of Fe, Co and Ni, this method's saturation magnetisation was 0.03 T high on average, and its root-mean-square error in a change was 0.20 T. Over amorphous metals of all sorts, those errors were 3% high and 9% for 31 densities, and 9% low and 17% for 58 Young's moduli. Nothing else was compared for such magnets. Most of those magnetisations were measured at room temperature, while the calculation is at 0 K, so an alloy that has a moment here may have a low Curie temperature, or be no ferromagnet at all. Iron alloys with Cr or Mo came out 0.25 T too high on average, and up to 0.43. Moduli for which DFT relaxed the atoms under strain, as here, weren't compared with measurements. In those that were, a learned potential proposed how the atoms shift, which relaxes them less fully, and so gives stiffer values. So this record's method is probably further below measured moduli, on average, than that comparison shows.", "properties": {"saturation magnetisation μ₀Mₛ": {"bar": "missed, with an error in a change of 0.20 T, against a bar of 0.15 and 0.52 for predicting no change", "least_change_taken_as_resolved": "0.21 T"}, "density": {"bar": "missed, with an error in a change of 9%, against a bar of 5.5% and 80% for predicting no change", "least_change_taken_as_resolved": "10%"}, "Young's modulus": {"bar": "unchecked", "least_change_taken_as_resolved": "22%"}}}, "atoms_in_the_cell": {"Fe": 58, "P": 20, "Si": 20}, "density_g_per_cm3": 6.366, "youngs_modulus_gpa": 144.22, "mean_coordination": 10.959, "mean_bond_length_angstrom": 2.52, "formation_energy_ev_per_atom": -0.134, "bulk_modulus_gpa": 147.472, "shear_modulus_gpa": 53.934, "failures": ["The run was lost."], "structure_from_the_learned_potential": {"cubic_cell_side_angstrom": 10.557, "positions_angstrom": {"Fe": [[5.05, 5.066, 2.686], [7.958, 1.212, 4.82], [0.027, 3.569, 10.27], [2.7, 6.101, 2.573], [2.914, 7.5, 6.853], [1.859, 3.533, 8.407], [4.75, 4.091, 7.854], [8.571, 3.123, 3.294], [8.743, 6.712, 2.105], [5.261, 7.465, 10.071], [5.711, 10.533, 7.533], [6.987, 10.551, 0.772], [10.084, 4.372, 7.743], [6.503, 3.211, 1.86], [5.135, 7.613, 5.657], [8.953, 7.661, 4.219], [8.212, 4.683, 5.494], [9.393, 8.551, 6.535], [2.948, 8.142, 4.215], [9.451, 6.029, 10.032], [10.476, 0.814, 5.578], [3.111, 9.61, 0.163], [6.095, 2.973, 4.352], [10.071, 1.086, 3.037], [3.724, 1.456, 4.595], [6.676, 8.035, 7.81], [8.444, 2.524, 7.047], [7.955, 3.939, 9.629], [10.014, 4.966, 3.675], [5.7, 0.569, 3.186], [0.744, 6.591, 7.722], [0.587, 9.342, 3.779], [6.727, 5.895, 1.08], [1.521, 3.132, 5.841], [4.486, 1.575, 0.698], [10.137, 0.209, 8.183], [4.533, 7.869, 1.965], [0.498, 5.756, 1.373], [2.026, 1.531, 10.14], [6.551, 7.182, 3.597], [8.061, 8.114, 10.181], [1.177, 7.65, 10.041], [3.427, 1.661, 7.479], [2.528, 4.089, 0.599], [8.694, 2.068, 0.808], [3.223, 10.183, 2.852], [6.966, 9.394, 5.337], [7.721, 1.127, 9.075], [1.68, 5.79, 5.052], [8.859, 9.513, 2.208], [5.287, 4.292, 10.38], [8.601, 6.345, 7.768], [3.208, 5.854, 9.18], [3.324, 3.98, 4.009], [2.335, 10.151, 5.771], [5.712, 5.118, 5.335], [0.753, 10.182, 1.285], [2.211, 2.148, 2.374]], "P": [[9.068, 9.874, 4.519], [3.753, 2.902, 9.473], [0.398, 1.906, 1.111], [1.355, 1.122, 7.26], [4.47, 2.59, 2.698], [7.763, 1.159, 2.581], [6.493, 2.237, 10.442], [4.149, 9.306, 6.685], [1.589, 0.808, 4.025], [3.866, 6.146, 4.491], [1.429, 4.229, 2.887], [5.122, 8.979, 3.866], [4.963, 9.944, 1.273], [1.116, 5.382, 9.725], [9.88, 8.244, 8.727], [6.689, 9.662, 9.299], [4.061, 5.959, 0.772], [9.715, 2.914, 5.209], [5.81, 0.915, 5.47], [9.644, 2.259, 8.88]], "Si": [[1.102, 9.918, 9.574], [6.991, 6.092, 9.343], [7.347, 5.024, 3.341], [7.392, 6.993, 5.861], [4.13, 0.301, 9.173], [4.941, 6.427, 7.673], [6.841, 8.268, 1.578], [7.043, 4.427, 7.383], [1.025, 8.131, 5.779], [3.191, 8.152, 8.997], [9.009, 4.398, 1.331], [6.143, 2.2, 7.735], [10.124, 8.062, 0.956], [0.564, 7.043, 3.395], [2.723, 5.105, 6.946], [4.193, 3.237, 5.93], [9.24, 10.382, 10.407], [2.107, 8.241, 1.82], [9.991, 6.115, 5.815], [8.153, 0.063, 6.969]]}}, "structure_relaxed_by_dft": {"cubic_cell_side_angstrom": 10.486, "positions_angstrom": {"Fe": [[5.033, 5.042, 2.786], [7.937, 1.362, 4.89], [0.039, 3.535, 10.147], [2.698, 6.101, 2.61], [2.798, 7.353, 6.803], [1.986, 3.17, 8.344], [4.636, 4.004, 7.831], [8.633, 3.118, 3.271], [8.741, 6.751, 1.943], [5.26, 7.329, 10.062], [5.736, 10.419, 7.478], [6.918, 0.029, 0.8], [10.228, 4.227, 7.555], [6.574, 3.317, 1.823], [5.085, 7.724, 5.838], [8.738, 7.761, 4.013], [8.079, 4.362, 5.498], [9.214, 8.443, 6.359], [2.798, 8.127, 4.145], [9.376, 5.932, 9.945], [10.394, 0.655, 5.643], [3.089, 9.5, 0.237], [6.096, 3.047, 4.304], [10.087, 1.22, 3.077], [3.688, 1.474, 4.532], [6.709, 7.915, 7.807], [8.297, 2.517, 7.025], [7.988, 3.818, 9.544], [9.82, 5.141, 3.531], [5.634, 0.7, 3.197], [0.557, 6.61, 7.506], [0.566, 9.342, 3.779], [6.669, 5.905, 1.14], [1.678, 2.601, 5.719], [4.535, 1.605, 0.736], [9.965, 0.11, 8.103], [4.477, 7.807, 1.965], [0.696, 5.859, 1.182], [2.242, 1.364, 10.065], [6.334, 7.182, 3.601], [7.976, 7.957, 10.056], [1.254, 7.528, 9.657], [3.491, 1.328, 7.305], [2.464, 4.047, 0.62], [8.778, 1.973, 0.832], [3.147, 10.178, 2.818], [6.872, 9.353, 5.149], [7.668, 1.118, 8.974], [1.6, 5.75, 4.991], [8.888, 9.545, 1.983], [5.355, 4.279, 10.408], [8.523, 6.155, 7.674], [3.196, 5.692, 9.175], [3.251, 4.085, 4.141], [2.234, 10.155, 5.75], [5.713, 5.188, 5.318], [0.706, 10.271, 1.293], [2.214, 2.361, 2.519]], "P": [[8.962, 9.922, 4.326], [3.828, 2.955, 9.539], [0.589, 2.053, 1.098], [1.302, 1.083, 7.497], [4.434, 2.688, 2.669], [7.765, 1.13, 2.614], [6.514, 2.183, 10.4], [3.889, 9.354, 6.971], [1.596, 0.842, 3.962], [3.846, 6.234, 4.554], [1.334, 4.347, 2.979], [4.933, 9.018, 3.895], [4.937, 9.912, 1.337], [1.086, 5.223, 9.36], [9.699, 8.23, 8.552], [6.633, 9.625, 9.283], [4.067, 5.882, 0.842], [9.812, 2.899, 5.228], [5.758, 0.986, 5.49], [9.61, 2.165, 8.831]], "Si": [[1.057, 9.825, 9.522], [6.943, 5.905, 9.326], [7.405, 5.114, 3.351], [7.361, 6.949, 5.757], [4.238, 0.164, 9.216], [4.887, 6.33, 7.719], [6.834, 8.259, 1.608], [6.841, 4.387, 7.382], [0.938, 8.117, 5.699], [3.337, 8.09, 8.974], [8.997, 4.379, 1.308], [6.0, 2.152, 7.831], [10.157, 8.059, 0.746], [0.494, 7.088, 3.32], [2.508, 4.89, 6.906], [4.245, 3.183, 5.919], [9.089, 10.215, 10.2], [2.022, 8.204, 1.791], [9.75, 6.106, 5.624], [8.054, 10.462, 6.893]]}}, "run_times": ["tight r²SCAN relaxation in our DFT code, 4 runs (98 to 102 atoms): 95 to 218 s each on 16 vCPUs (AMD EPYC, Intel Xeon).", "r²SCAN relaxations in our DFT code at a strain of each sign, 14 runs (98 to 102 atoms): 152 to 472 s each on 16 vCPUs (AMD EPYC, Intel Xeon)."]}